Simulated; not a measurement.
{"stack_from_the_bottom_up": "Mo(110) | Lu-terminated Al2Lu(111)", "subject": "The electrical resistance and the adhesion of a clean, sharp join of two conductors, as at the floor of a via in a chip's wiring.", "series": ["Sharp joins with Mo(110) (what changes is the other conductor, and with it the match of the lattices)", "Sharp joins with Lu-terminated Al2Lu(111) (what changes is the other conductor, and with it the match of the lattices)"], "method": {"structure": "Plane-wave PAW r²SCAN in our DFT code, at 0 K, with a smooth cutoff centred on 450 eV and no spin–orbit coupling. The slab has 129 atoms and 101 Å², with vacuum beyond it and a dipole correction. Its crystals share one plane lattice, at which each bulk was relaxed along the normal. Each lead's outer planes keep that bulk's spacing, and the upper ones move as one block. The rest was relaxed with 8 k-points in the plane and 0.2 eV of Gaussian smearing, without spin.", "search": "The learned potentials PET-MAD-XS and PET-MAD proposed forms, in 450 relaxations and short anneals. Those varied each crystal's translation and twin, and the number of each lead's atoms at its face (by whole formula units), which come from or go to its bulk. 2 of 2 independent searches ended within 0.01 J/m² of PET-MAD's lowest. r²SCAN relaxed 6 forms, and the lowest that kept both leads' crystals whole is given. The faces, their terminations and orientation, and the repeat were chosen, and not searched. The interfaces were kept sharp, so mixing and reaction weren't tried.", "resistance": "Landauer transmission at zero bias between two semi-infinite perfect crystals, from plane-wave PAW DFT in our DFT code, in r²SCAN, PBEsol and LAK (the meta-GGA of Lebeda, Aschebrock and Kümmel), all on one structure. The junction's potential comes from a slab of 267 atoms, with about 15 Å or more of each crystal, k-points that span 38 Å or more, a Gaussian smearing of 0.1 eV and no search for lower electronic states. Each crystal's potential comes from a bulk run of its own. The plane waves fade out smoothly around 450 eV in r²SCAN, 300 eV in PBEsol and 570 eV in LAK. The conductance per area, G, is averaged over the electrons' energies at 300 K, with the atoms at rest, and is summed over 56 inequivalent k-points in r²SCAN, on a fixed mesh of 18×6. With G₁ and G₂ the perfect crystals' ballistic conductances, the specific resistance is 1/G − (1/G₁ + 1/G₂)/2, a formula that takes the arriving electrons' directions to be randomised. 1 fΩ m² is 10⁻¹⁵ Ω m².", "adhesion": "The work of adhesion parts two materials. A bare lead is left with a perfect, pure face, for which any atoms come from or go to its bulk. Each half keeps the stack's plane lattice, and was shaken and relaxed by r²SCAN, with no search for reconstructions. The energies are single points with 18 k-points and 0.15 eV of smearing, extrapolated to none, each with a search for lower electronic states, which tries other magnetic orders in r²SCAN only. PBEsol and RPBE use r²SCAN's structures, scaled evenly to their own mean volume of the two leads."}, "checks_and_errors": {"resistance": "This method missed its lab check. On sharp joins of 27 pairs of elemental metals, the main method differed from the resistances measured in cold, mostly sputtered multilayers by a factor of 1.8 on average, with 16 too high, and several off by over threefold. A magnet counted by a quarter of the sum of its two spins' resistances. Without the 4 pairs that mix most in those samples the mean factor was 1.6. Where two pairs' measurements differ by over 75%, it ordered them rightly 83% of the time. Through a layer of h-BN it was many orders of magnitude under the one measurement, whose transferred sheet may not have been in clean contact. We found no usable measurement for a conducting liner, a residue or a compound's join. As a second code, SIESTA with TBtrans repeated 88 of our smaller junctions in PBEsol, on the same structures and by the same formula. Of those, 53 had a liner or residue, and 81 were drawn at random. It gave no result on 2 more. It hadn't finished 2 more. Our DFT code's whole resistance differed from SIESTA's by a median 1.9%, and by at most 17%.", "adhesion": "Works of adhesion missed our lab check, on 12 similar pairs, nearly all with Cu. Clean cells at 0 K differed from the measurements, most of which were made hot, by 99% of their size on average (10 too high).", "our_tests_of_these_stacks": "In 12 stacks, longer leads with refined k-points moved the resistance by under 4%, but by 9% through graphene. In eight, denser k-points moved the work by under 1%. Relaxing 4 Å more of each lead moved the work by up to 3%, and the resistance by up to 4% in six joins and by 5, 9 and 21% through three crystalline films. In 12 joins drawn at random, a search of twice the effort from another seed found a form over 0.01 J/m² lower once, by 0.02 J/m². Another orientation can change both values far more. ", "limits": "A real join is often rough, mixed or contaminated. A small repeat has no widely spaced misfit dislocations, and fixes the crystals' orientation and strain."}, "layers_in_r²SCAN": {"lower Mo": {"crystal": "bcc", "surface_cells": 14, "principal_strains_in_the_plane_percent": [2.9, -0.6], "strain_along_the_normal_percent": -0.8}, "upper Al2Lu": {"crystal": "C15", "surface_cells": 4, "principal_strains_in_the_plane_percent": [0.6, -2.8], "strain_along_the_normal_percent": 0.6, "least_angle_between_its_closest_rows_and_those_of_the_crystal_below_deg": 0}, "atoms_added_to_the_lower_and_the_upper_lead's_perfect_face": [-1, 0]}, "resistance": {"by_method": {"r²SCAN": {"specific_resistance_fOhm_m2": 2.19, "conductance_per_fOhm_m2": 0.2817, "perfect_crystal's_ballistic_conductance_per_fOhm_m2": {"lower Mo": 1.14, "upper Al2Lu": 0.541}, "percent_of_channels_reflected": {"lower Mo": 75.3, "upper Al2Lu": 48.0}, "percent_that_must_reflect_for_want_of_a_channel_at_the_same_wavevector_of_this_cell": {"lower Mo": 52.0, "upper Al2Lu": 0.0}, "change_in_the_resistance_on_every_other_k_point_percent": -4.7}, "PBEsol": {"specific_resistance_fOhm_m2": 2.08, "conductance_per_fOhm_m2": 0.2936, "perfect_crystal's_ballistic_conductance_per_fOhm_m2": {"lower Mo": 1.19, "upper Al2Lu": 0.553}, "percent_of_channels_reflected": {"lower Mo": 75.3, "upper Al2Lu": 46.9}, "percent_that_must_reflect_for_want_of_a_channel_at_the_same_wavevector_of_this_cell": {"lower Mo": 53.0, "upper Al2Lu": 0.0}, "change_in_the_resistance_on_every_other_k_point_percent": -4.3}, "LAK": {"specific_resistance_fOhm_m2": 2.28, "conductance_per_fOhm_m2": 0.2728, "perfect_crystal's_ballistic_conductance_per_fOhm_m2": {"lower Mo": 1.09, "upper Al2Lu": 0.541}, "percent_of_channels_reflected": {"lower Mo": 74.9, "upper Al2Lu": 49.5}, "percent_that_must_reflect_for_want_of_a_channel_at_the_same_wavevector_of_this_cell": {"lower Mo": 51.0, "upper Al2Lu": 1.0}, "change_in_the_resistance_on_every_other_k_point_percent": -4.1}}, "range_across_methods_as_percent_of_their_mean": 9.0, "what_it_adds_to_a_via_of_10_by_10_nm_in_r²SCAN_ohm": 21.9, "specific_resistance_if_the_join_scattered_every_electron_at_random_from_r²SCAN's_leads_fOhm_m2": 1.36}, "adhesion": {"lower Mo | upper Al2Lu": {"work_of_adhesion_J_m2": {"r²SCAN": 2.95, "PBEsol": 3.14, "RPBE": 2.48}, "work_functions_of_the_parted_faces_in_r²SCAN_eV": {"lower half": 4.5, "upper half": 3.41}}}, "other_low_forms": [{"r²SCAN_energy_over_the_given_form_J_m2": 0.019, "atoms_added_to_the_lower_and_the_upper_lead's_perfect_face": [0, 0], "r²SCAN_specific_resistance_fOhm_m2": 2.0}], "with_copper_for_comparison": {"Cu(111) | Mo(110)": {"specific_resistance_fOhm_m2": {"r²SCAN": 1.46, "PBEsol": 1.39, "LAK": 1.53}, "work_of_adhesion_J_m2": {"r²SCAN": 3.58, "PBEsol": 3.82, "RPBE": 2.85}}, "Cu(111) | Lu-terminated Al2Lu(111)": {"specific_resistance_fOhm_m2": {"r²SCAN": 1.36, "PBEsol": 1.32, "LAK": 1.39}, "work_of_adhesion_J_m2": {"r²SCAN": 2.79, "PBEsol": 2.88, "RPBE": 2.2}}}, "bonds_and_charges_in_r²SCAN": {"lower Mo | upper Al2Lu": {"about": "The upper Al2Lu's first layer here also takes in atoms from beneath its outermost ones, and the spacing counts from the mean height of them all.", "their_ranges_of_heights_A": [0.17, 1.45], "pairs_of_the_two_materials": {"Mo-Al": {"shortest_A": 2.58, "within_3.19_A": {"per_nm2": 10.9, "mean_A": 2.82}}, "Mo-Lu": {"shortest_A": 2.68, "within_3.48_A": {"per_nm2": 25.9, "mean_A": 3.09}}}, "atoms_at_the_interface": {"lower Mo": {"Mo": {"atoms": 13, "mean_hirshfeld_moment_muB": 0.0}}, "upper Al2Lu": {"Lu": {"atoms": 4, "mean_hirshfeld_moment_muB": 0.0}, "Al": {"atoms": 3, "mean_hirshfeld_moment_muB": 0.0}}}}, "the leads' deeper relaxed planes": {"lower Mo": {"Mo": {"atoms": 28, "mean_hirshfeld_moment_muB": 0.0}}, "upper Al2Lu": {"Lu": {"atoms": 12, "mean_hirshfeld_moment_muB": 0.01}, "Al": {"atoms": 16, "mean_hirshfeld_moment_muB": 0.0}}}}, "notes": ["r²SCAN found moments of up to 0.2 μB in the stack, counting the slab's far faces. The other methods' single points lost them, so those moments may be an artefact of r²SCAN."], "structure": {"about": "The relaxed slab. Its first 28 atoms and its next 24 are perfect crystal, which the lower and the upper lead continue.", "cell_A": [[5.4523, 0.0, 0.0], [-0.4548, 18.4391, 0.0], [0.0, 0.0, 35.0]], "atoms_A": [["Mo", 3.765, 5.268, 8.71], ["Mo", 2.921, 7.902, 8.71], ["Mo", 2.077, 10.537, 8.71], ["Mo", 1.233, 13.171, 8.71], ["Mo", 0.389, 15.805, 8.71], ["Mo", 0.0, 0.0, 8.71], ["Mo", 4.608, 2.634, 8.71], ["Mo", 1.038, 5.268, 8.71], ["Mo", 0.195, 7.902, 8.71], ["Mo", 4.803, 10.537, 8.71], ["Mo", 3.959, 13.171, 8.71], ["Mo", 3.115, 15.805, 8.71], ["Mo", 2.726, 0.0, 8.71], ["Mo", 1.882, 2.634, 8.71], ["Mo", 4.706, 6.585, 6.5], ["Mo", 3.862, 9.22, 6.5], ["Mo", 3.018, 11.854, 6.5], ["Mo", 2.174, 14.488, 6.5], ["Mo", 1.33, 17.122, 6.5], ["Mo", 0.941, 1.317, 6.5], ["Mo", 0.097, 3.951, 6.5], ["Mo", 1.98, 6.585, 6.5], ["Mo", 1.136, 9.22, 6.5], ["Mo", 0.292, 11.854, 6.5], ["Mo", 4.9, 14.488, 6.5], ["Mo", 4.056, 17.122, 6.5], ["Mo", 3.667, 1.317, 6.5], ["Mo", 2.823, 3.951, 6.5], ["Al", 3.294, 15.179, 24.502], ["Al", 0.681, 10.569, 24.502], ["Al", 3.521, 5.959, 24.502], ["Al", 0.909, 1.35, 24.502], ["Al", 4.714, 12.874, 24.502], ["Al", 2.101, 8.264, 24.502], ["Al", 4.941, 3.654, 24.502], ["Al", 1.874, 17.484, 24.502], ["Al", 0.567, 15.179, 24.502], ["Al", 3.407, 10.569, 24.502], ["Al", 0.795, 5.959, 24.502], ["Al", 3.635, 1.35, 24.502], ["Lu", 1.995, 12.869, 26.176], ["Lu", 4.835, 8.259, 26.176], ["Lu", 2.222, 3.649, 26.176], ["Lu", 4.607, 17.478, 26.176], ["Al", 4.68, 14.407, 26.739], ["Al", 2.068, 9.797, 26.739], ["Al", 4.908, 5.187, 26.739], ["Al", 2.295, 0.577, 26.739], ["Lu", 1.914, 15.945, 27.301], ["Lu", 4.754, 11.335, 27.301], ["Lu", 2.141, 6.725, 27.301], ["Lu", 4.981, 2.116, 27.301], ["Mo", 0.931, 1.256, 15.386], ["Mo", 0.218, 3.989, 15.348], ["Mo", 4.753, 6.621, 15.294], ["Mo", 3.766, 9.287, 15.321], ["Mo", 3.032, 11.849, 15.269], ["Mo", 2.125, 14.409, 15.231], ["Mo", 1.22, 17.191, 15.241], ["Mo", 3.637, 1.253, 15.288], ["Mo", 2.998, 3.843, 15.304], ["Mo", 1.052, 9.351, 15.364], ["Mo", 0.348, 11.919, 15.218], ["Mo", 4.893, 14.518, 15.291], ["Mo", 3.93, 17.001, 15.27], ["Mo", 1.897, 2.627, 13.118], ["Mo", 1.075, 5.246, 13.191], ["Mo", 0.24, 7.888, 13.222], ["Mo", 4.793, 10.537, 13.096], ["Mo", 3.963, 13.184, 13.084], ["Mo", 3.079, 15.811, 13.091], ["Mo", 2.717, 0.024, 13.124], ["Mo", 4.653, 2.608, 13.129], ["Mo", 3.766, 5.286, 13.209], ["Mo", 2.916, 7.925, 13.188], ["Mo", 2.08, 10.538, 13.091], ["Mo", 1.219, 13.169, 13.101], ["Mo", 0.356, 15.789, 13.095], ["Mo", 5.431, -0.009, 13.092], ["Mo", 2.838, 3.957, 10.944], ["Mo", 1.987, 6.583, 10.947], ["Mo", 1.134, 9.2, 10.935], ["Mo", 0.286, 11.836, 10.899], ["Mo", 4.893, 14.488, 10.909], ["Mo", 4.045, 17.133, 10.913], ["Mo", 3.672, 1.334, 10.915], ["Mo", 0.102, 3.97, 10.95], ["Mo", 4.711, 6.579, 10.957], ["Mo", 3.87, 9.19, 10.943], ["Mo", 3.01, 11.844, 10.912], ["Mo", 2.171, 14.489, 10.893], ["Mo", 1.322, 17.132, 10.904], ["Mo", 0.95, 1.326, 10.918], ["Lu", 2.066, 15.979, 17.553], ["Lu", 4.711, 11.212, 17.562], ["Lu", 2.033, 6.621, 16.137], ["Lu", 4.806, 2.3, 17.59], ["Al", 4.825, 17.733, 17.574], ["Al", 1.887, 12.88, 17.547], ["Al", 4.966, 8.204, 17.51], ["Al", 1.965, 3.6, 17.663], ["Lu", 2.327, 0.583, 18.311], ["Lu", 4.68, 14.409, 18.306], ["Lu", 2.095, 9.759, 18.199], ["Lu", 4.745, 5.285, 18.156], ["Al", 0.543, 16.746, 20.042], ["Al", 3.352, 12.105, 20.053], ["Al", 0.738, 7.49, 19.967], ["Al", 3.518, 2.927, 20.122], ["Al", 1.959, 14.393, 20.049], ["Al", 4.802, 9.742, 20.07], ["Al", 2.128, 5.217, 19.981], ["Al", 5.03, 0.599, 20.048], ["Al", 3.305, 16.743, 20.112], ["Al", 0.659, 12.099, 20.031], ["Al", 3.478, 7.494, 19.988], ["Al", 0.854, 2.916, 20.076], ["Lu", 4.684, 14.408, 21.667], ["Lu", 2.064, 9.776, 21.641], ["Lu", 4.879, 5.218, 21.635], ["Lu", 2.3, 0.587, 21.709], ["Al", 1.919, 15.95, 22.267], ["Al", 4.749, 11.331, 22.259], ["Al", 2.126, 6.722, 22.227], ["Al", 4.968, 2.145, 22.278], ["Lu", 4.602, 17.501, 22.815], ["Lu", 1.98, 12.869, 22.797], ["Lu", 4.818, 8.28, 22.822], ["Lu", 2.194, 3.664, 22.826]]}, "run_times": ["r²SCAN relaxation of a bulk crystal, in our DFT code (1 atoms): 4 s on 8 vCPUs (AMD EPYC).", "r²SCAN relaxation of a bulk crystal, in our DFT code (6 atoms): 5 s on 16 vCPUs (AMD EPYC).", "r²SCAN relaxation of the bulk crystals on their common plane lattice, in our DFT code (6 atoms): 113 s on 16 vCPUs (AMD EPYC).", "search for the stack's forms with the learned potentials PET-MAD-XS and PET-MAD, 2 runs (129 atoms): 572 to 620 s each on 16 vCPUs (Intel Xeon).", "r²SCAN relaxation of the stack, in our DFT code, 6 runs (127 to 130 atoms): 390 to 4,585 s each on 16 vCPUs (AMD EPYC, Intel Xeon).", "r²SCAN single point of a strained bulk crystal, in our DFT code (1 atoms): 110 s on 16 vCPUs (Intel Xeon).", "r²SCAN single point, in our DFT code, 2 runs (129 to 130 atoms): 193 to 210 s each on one H100.", "r²SCAN relaxation of one of the parted halves, in our DFT code, 2 runs (60 to 70 atoms): 57 to 315 s each on 16 vCPUs (AMD EPYC, Intel Xeon).", "r²SCAN single point, in our DFT code, 2 runs (60 to 70 atoms): 1,524 to 6,551 s each on 16 vCPUs (Intel Xeon).", "PBEsol relaxation of a bulk crystal, in our DFT code (1 atoms): 6 s on 8 vCPUs (AMD EPYC).", "PBEsol relaxation of a bulk crystal, in our DFT code (6 atoms): 9 s on 16 vCPUs (AMD EPYC).", "PBEsol single point, in our DFT code, 2 runs (60 to 70 atoms): 244 to 707 s each on 16 vCPUs (AMD EPYC, Intel Xeon).", "RPBE relaxation of a bulk crystal, in our DFT code (1 atoms): 6 s on 8 vCPUs (AMD EPYC).", "RPBE relaxation of a bulk crystal, in our DFT code (6 atoms): 12 s on 16 vCPUs (Intel Xeon).", "RPBE single point, in our DFT code, 2 runs (60 to 70 atoms): 326 to 495 s each on 16 vCPUs (AMD EPYC, Intel Xeon).", "PBEsol single point, in our DFT code (129 atoms): 35 s on one H100.", "RPBE single point, in our DFT code (129 atoms): 38 s on one H100.", "PBEsol single point of a strained bulk crystal, in our DFT code (1 atoms): 27 s on 16 vCPUs (AMD EPYC).", "RPBE single point of a strained bulk crystal, in our DFT code (1 atoms): 76 s on 16 vCPUs (Intel Xeon).", "r²SCAN transmission in our DFT code, 2 runs (267 to 268 atoms): 240 to 304 s each on one H100.", "PBEsol transmission in our DFT code (267 atoms): 145 s on one H100.", "LAK transmission in our DFT code (267 atoms): 492 s on one H100."]}